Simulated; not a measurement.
{"formula": "CeRu3Si2", "space_group": "P6/mmm", "property": "relaxed structure and formation energy", "method": {"name": "r²SCAN", "program": "dft", "known_error": "On alloys and other crystals with few anions or none in our tests, it missed measured formation enthalpies by 0.05 eV per atom and volumes by 1.5% on average."}, "notes": ["A learned potential took the relaxation's first steps, and DFT finished it. No distortion of lower symmetry was looked for, except any that an order of spins or orbitals brings, so the crystal may be unstable against one.", "The hull is built from a list of measured and predicted phases of these elements, in the same method. Most of those were relaxed by a learned potential and then loosely by DFT, which in a few left the potential's cell as it was.", "In our tests the cohesive energies of 22 transition metals missed by 0.4 eV per atom on average, and a compound carries its elements' errors in proportion.", "The states at the Fermi level are averaged over about 0.1 eV.", "The formation energy is relative to fcc Ce, hcp Ru and diamond Si.", "Our list of phases has no other structure of this formula, so none was compared.", "r²SCAN leaves the 4f electron of trivalent Ce at the Fermi level, which can make an insulator a metal. A partly filled 4f shell has several states in r²SCAN, and a calculation can end in one that is up to 0.1 eV per atom above the lowest.", "r²SCAN can give a metal moments that are too large, or that the real one lacks, and can choose the wrong order.", "The moment on Ce is the spin alone, without the orbital moment, which opposes the spin and is usually larger."], "caution": "Some of these results are doubtful; see the notes after them.", "structure": {"cell": {"a": 5.696, "c": 3.469}, "sites": [["Ce", "1a", 0, 0, 0], ["Ru", "3g", 0.5, 0, 0.5], ["Si", "2c", "1/3", "2/3", 0]], "relaxed_in": "r²SCAN", "before_relaxation": {"source": "a calculated one from the Materials Project", "space_group": "P6/mmm", "cell": {"a": 5.63, "c": 3.601}, "sites": [["Ce", "1a", 0, 0, 0], ["Ru", "3g", 0.5, 0, 0.5], ["Si", "2c", "1/3", "2/3", 0]]}}, "values": {"formation_energy_eV_per_atom": -0.693, "energy_above_hull_meV_per_atom": 93, "cohesive_energy_eV_per_atom": 6.06, "band_gap_eV": 0.0, "states_at_fermi_level_per_eV_per_atom": 0.9, "unenhanced_sommerfeld_coefficient_mJ_per_K2_per_mol_of_atoms": 2.12, "density_g_per_cm3": 8.51, "volume_Å3_per_atom": 16.24, "magnetic_order": "ferromagnetic", "kind_of_order_is_decided_in_this_method": false, "net_moment_μB_per_formula_unit": 0.42, "dimensions_of_bonding": 3, "is_polar": false, "nearest_neighbours_Å": {"Ru–Si": 2.39, "Ce–Si": 3.29}, "neighbours": {"Ce": "6 Si at 3.29 Å, 12 Ru at 3.33 Å and 2 Ce at 3.47 Å", "Ru": "4 Si at 2.39 Å, 4 Ru at 2.85 Å and 4 Ce at 3.33 Å", "Si": "6 Ru at 2.39 Å, 3 Ce at 3.29 Å and 3 Si at 3.29 Å"}, "lowest_mixture_of_other_formulas": [{"formula": "CeRu2Si2", "space_group": "I4/mmm", "share_of_atoms": 0.833, "formation_energy_eV_per_atom": -0.944, "structure_is_from": "the Materials Project"}, {"formula": "Ru", "share_of_atoms": 0.167}], "energy_above_that_mixture_meV_per_atom": 93}, "measured": ["The measured Sommerfeld coefficient is 39 mJ/K² per mole of formula units (quoted by Paramanik et al., arXiv:1303.2801, 2013).", "Measured: Sommerfeld coefficient 6.5 mJ/(K² mol of atoms)."], "notes_on_the_results": {"notes": ["The relaxed crystal is itself among the listed phases, one from the Materials Project, and the Materials Project or the COD lists a sample in its space group.", "The magnetic order is undecided, since the lowest states are too close to rank with confidence."]}, "run_times": {"relaxation_and_ground_state": ["r²SCAN single point, 14 runs: from 15 s (6 atoms, 539 k-points, light settings) to 2.1 min (6 atoms, 1,600 k-points, spin-polarised) on 4 vCPUs (AMD EPYC), summing to 12 min.", "r²SCAN single point, 6 runs (spin-polarised): from 43 s (12 atoms, 264 k-points, light settings) to 3.4 min (24 atoms, 144 k-points, light settings) on 16 vCPUs (AMD EPYC), summing to 11 min.", "r²SCAN relaxation, 2 runs (6 atoms): 45 s (539 k-points, 5 steps) and 54 s (490 k-points, 6 steps) on 4 vCPUs (AMD EPYC).", "r²SCAN relaxation, 6 runs: from 34 s (6 atoms, 1,134 k-points, 7 steps) to 6.3 min (12 atoms, 800 k-points, spin-polarised, 8 steps) on 16 vCPUs (AMD EPYC), summing to 12 min.", "r²SCAN single point with band energies (6 atoms, 1,600 k-points, bands at 204 k-points, spin-polarised): 44 s on 16 vCPUs (AMD EPYC).", "Together these used 7.2 vCPU-hours."]}}